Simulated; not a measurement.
{"formula": "C16H22N10O10", "space_group": "P-1", "property": "electric field gradients and quadrupole couplings", "method": {"name": "r²SCAN+rVV10", "program": "dft", "known_error": "In our tests on 74 crystals, 83 quadrupole couplings of various elements lay typically 10% from the measured ones, and within 25% four times in five, though small ones can be far off."}, "notes": ["The gradients are for atoms at rest. Vzz is the tensor's principal value of largest size. A coupling is the size of eQVzz/h, for the isotope's tabulated quadrupole moment Q (Stone, IAEA, INDC(NDS)-0833, 2021). A site's number counts its element's sites in the structure's order.", "Our tests had no ²H, and no ¹⁴N in a molecule. Where water or a CH₃, NH₃ or NH₄ group turns, a measured coupling is an average, and can be far smaller.", "The remaining notes are on the crystal's structure and ground state.", "In a crystal of molecules, the gap in r²SCAN+rVV10 was typically 35 to 45% narrower than by G₀W₀ in our tests."], "caution": "Some of these results are doubtful; see the notes after them.", "values": {"sites": {"C1": {"Vzz_1e21_V_per_m2": -4.4, "asymmetry": 0.76}, "C2": {"Vzz_1e21_V_per_m2": 3.17, "asymmetry": 0.05}, "C3": {"Vzz_1e21_V_per_m2": -4.29, "asymmetry": 0.79}, "C4": {"Vzz_1e21_V_per_m2": 2.93, "asymmetry": 0.24}, "C5": {"Vzz_1e21_V_per_m2": 2.96, "asymmetry": 0.13}, "C6": {"Vzz_1e21_V_per_m2": -2.82, "asymmetry": 0.18}, "C7": {"Vzz_1e21_V_per_m2": -2.74, "asymmetry": 0.01}, "C8": {"Vzz_1e21_V_per_m2": 1.15, "asymmetry": 0.29}, "H1": {"Vzz_1e21_V_per_m2": 2.74, "asymmetry": 0.03, "isotope": "2H", "quadrupole_coupling_size_MHz": 0.189, "highest_NQR_line_MHz": 0.143}, "H2": {"Vzz_1e21_V_per_m2": 2.81, "asymmetry": 0.05, "isotope": "2H", "quadrupole_coupling_size_MHz": 0.194, "highest_NQR_line_MHz": 0.148}, "H3": {"Vzz_1e21_V_per_m2": 2.8, "asymmetry": 0.06, "isotope": "2H", "quadrupole_coupling_size_MHz": 0.194, "highest_NQR_line_MHz": 0.148}, "H4": {"Vzz_1e21_V_per_m2": 2.41, "asymmetry": 0.09, "isotope": "2H", "quadrupole_coupling_size_MHz": 0.167, "highest_NQR_line_MHz": 0.129}, "H5": {"Vzz_1e21_V_per_m2": 2.88, "asymmetry": 0.05, "isotope": "2H", "quadrupole_coupling_size_MHz": 0.199, "highest_NQR_line_MHz": 0.152}, "H6": {"Vzz_1e21_V_per_m2": 2.85, "asymmetry": 0.05, "isotope": "2H", "quadrupole_coupling_size_MHz": 0.197, "highest_NQR_line_MHz": 0.15}, "H7": {"Vzz_1e21_V_per_m2": 2.61, "asymmetry": 0.08, "isotope": "2H", "quadrupole_coupling_size_MHz": 0.18, "highest_NQR_line_MHz": 0.139}, "H8": {"Vzz_1e21_V_per_m2": 2.84, "asymmetry": 0.09, "isotope": "2H", "quadrupole_coupling_size_MHz": 0.196, "highest_NQR_line_MHz": 0.151}, "H9": {"Vzz_1e21_V_per_m2": 2.66, "asymmetry": 0.06, "isotope": "2H", "quadrupole_coupling_size_MHz": 0.184, "highest_NQR_line_MHz": 0.141}, "H10": {"Vzz_1e21_V_per_m2": 2.53, "asymmetry": 0.08, "isotope": "2H", "quadrupole_coupling_size_MHz": 0.175, "highest_NQR_line_MHz": 0.134}, "H11": {"Vzz_1e21_V_per_m2": 2.78, "asymmetry": 0.03, "isotope": "2H", "quadrupole_coupling_size_MHz": 0.192, "highest_NQR_line_MHz": 0.146}, "O1": {"Vzz_1e21_V_per_m2": 21.0, "asymmetry": 0.93, "isotope": "17O", "quadrupole_coupling_size_MHz": 13.0, "highest_NQR_line_MHz": 3.47}, "O2": {"Vzz_1e21_V_per_m2": -20.8, "asymmetry": 0.94, "isotope": "17O", "quadrupole_coupling_size_MHz": 12.9, "highest_NQR_line_MHz": 3.44}, "O3": {"Vzz_1e21_V_per_m2": -20.4, "asymmetry": 0.98, "isotope": "17O", "quadrupole_coupling_size_MHz": 12.7, "highest_NQR_line_MHz": 3.36}, "O4": {"Vzz_1e21_V_per_m2": 21.1, "asymmetry": 0.98, "isotope": "17O", "quadrupole_coupling_size_MHz": 13.0, "highest_NQR_line_MHz": 3.46}, "O5": {"Vzz_1e21_V_per_m2": 25.8, "asymmetry": 0.44, "isotope": "17O", "quadrupole_coupling_size_MHz": 16.0, "highest_NQR_line_MHz": 4.64}, "N1": {"Vzz_1e21_V_per_m2": -12.4, "asymmetry": 0.47, "Vzz_axis": "at 88° to its shortest bond (to N)", "isotope": "14N", "quadrupole_coupling_size_MHz": 6.12, "highest_NQR_line_MHz": 5.31}, "N2": {"Vzz_1e21_V_per_m2": -1.27, "asymmetry": 1.0, "isotope": "14N", "quadrupole_coupling_size_MHz": 0.627, "highest_NQR_line_MHz": 0.626}, "N3": {"Vzz_1e21_V_per_m2": -13.0, "asymmetry": 0.49, "Vzz_axis": "at 88° to its shortest bond (to N)", "isotope": "14N", "quadrupole_coupling_size_MHz": 6.45, "highest_NQR_line_MHz": 5.62}, "N4": {"Vzz_1e21_V_per_m2": 1.08, "asymmetry": 0.82, "Vzz_axis": "at 64° to its shortest bond (to O)", "isotope": "14N", "quadrupole_coupling_size_MHz": 0.534, "highest_NQR_line_MHz": 0.511}, "N5": {"Vzz_1e21_V_per_m2": 3.78, "asymmetry": 0.23, "Vzz_axis": "towards a neighbouring O", "isotope": "14N", "quadrupole_coupling_size_MHz": 1.87, "highest_NQR_line_MHz": 1.51}}}, "structure": {"cell": {"a": 5.888, "b": 7.645, "c": 12.126, "alpha": 71.83, "beta": 81.51, "gamma": 86.11}, "sites": [["C", "2i", 0.1871, 0.3401, 0.4645], ["C", "2i", 0.2351, 0.2558, 0.0529], ["C", "2i", 0.2478, 0.6615, 0.4709], ["C", "2i", 0.2455, 0.1166, 0.0014], ["C", "2i", 0.2572, 0.4365, 0.9803], ["C", "2i", 0.2767, 0.1544, 0.8806], ["C", "2i", 0.2865, 0.4726, 0.8608], ["C", "2i", 0.2929, 0.0129, 0.8196], ["H", "2i", 0.1594, 0.0344, 0.7628], ["H", "2i", 0.2095, 0.2245, 0.1473], ["H", "2i", 0.2301, -0.026, 0.0548], ["H", "2i", 0.2312, 0.313, 0.5528], ["H", "2i", 0.2501, 0.5497, 0.0166], ["H", "2i", 0.2761, 0.8769, 0.8841], ["H", "2i", 0.3085, 0.2699, 0.4148], ["H", "2i", 0.3044, 0.6083, 0.7976], ["H", "2i", 0.3412, 0.7772, 0.4087], ["H", "2i", 0.3504, 0.5856, 0.5392], ["H", "2i", 0.4576, 0.0192, 0.7637], ["O", "2i", 0.0924, 0.1019, 0.3542], ["O", "2i", 0.1821, 0.4923, 0.241], ["O", "2i", 0.1941, 0.7733, 0.2469], ["O", "2i", 0.2765, 0.8662, 0.5965], ["O", "2i", 0.3218, 0.3739, 0.6986], ["N", "2i", 0.0379, 0.7304, 0.5282], ["N", "2i", 0.074, 0.8354, 0.5952], ["N", "2i", 0.1907, 0.5391, 0.4112], ["N", "2i", 0.1902, 0.6065, 0.2919], ["N", "2i", 0.295, 0.3341, 0.8121]], "relaxed_in": "r²SCAN+rVV10", "starting_structure": "a measured one from the Crystallography Open Database"}, "ground_state": {"method": "r²SCAN+rVV10", "program": "dft", "energy_above_hull_meV_per_atom": 510, "magnetic_order": "none"}, "notes_on_the_results": {"notes": ["By Löwdin's projections, N1's p orbital along the axis of Vzz holds 1.62 electrons, and the two across it 1.10 each on average; N3's p orbital along the axis of Vzz holds 1.65 electrons, and the two across it 1.10 each on average; N5's p orbital along the axis of Vzz holds 1.03 electrons, and the two across it 1.26 each on average. These counts move charge from anions to cations, so they compare only between sites with like neighbours, and to about 0.03 electron. In our tests such counts followed large changes of a gradient, but not always those of about 10%.", "Where the asymmetry is near 1, Vzz's sign and axis say little."]}, "run_times": {"this_property": ["r²SCAN+rVV10 single point with electric field gradients (58 atoms, 84 k-points): 23 s on 16 vCPUs (Intel Xeon).", "r²SCAN+rVV10 single point (58 atoms, 84 k-points): 53 s on 16 vCPUs (Intel Xeon).", "Together these used 20 vCPU-minutes."]}}